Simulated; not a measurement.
{"formula": "Ti3Sn7O20", "space_group": "Cmmm", "property": "point defect", "of": {"defect": "O vacancy", "site": ["O", "8o", 0.2029, 0, 0.2987]}, "method": {"name": "r²SCAN supercell at one k-point, searched from several starting structures in PBEsol, corrected for its size, and set against HSE06's band edges", "program": "VASP 6.6.1, with our DFT code for the band edges and the permittivity, and pydefect 0.10.1 for the correction", "known_error": "Seven anion vacancies' levels were 0.6 eV from measured ones on average; formation energies were 0.5 eV off for Schottky and Frenkel pairs, nearly all in halides, and a like calculation of neutral oxygen vacancies was 0.8 eV off."}, "notes": ["In such a compound of Ti, HSE06's gap may be too wide as well as too narrow, and the levels' depths err with it. The edges' error also passes into the formation energies of charged states, and of those with a shallow or localised carrier.", "The remaining notes are on the crystal's structure and ground state.", "The gap in r²SCAN is typically 20 to 30% too narrow, by our tests."], "caution": "Some of these results are doubtful; see the notes after them.", "values": {"host_band_gap_eV": 3.7, "stable_charges": [2, 0], "further_charges_may_be_stable": true, "transition_levels": [{"charges": "+2/0", "above_valence_band_eV": 2.34, "below_conduction_band_eV": 1.36}], "formation_energy_with_fermi_level_at_valence_band_top_eV": {"+2": -3.17, "+1": -0.75, "0": 1.51}, "formation_energy_with_fermi_level_in_mid_gap_eV": 0.54, "growth_for_these_energies": {"favours_the_defect": "most", "chemical_potentials_from_elements_at_0_K_eV": {"O": -2.8}, "in_equilibrium_with": ["the phases into which the crystal would decompose, in its place", "elemental Sn", "solid SnO₂ from the Materials Project"]}, "opposite_growth": {"chemical_potentials_from_elements_at_0_K_eV": {"O": -1.1}, "in_equilibrium_with": ["the phases into which the crystal would decompose, in its place", "O₂ gas at 1000 K and 1 bar"], "adds_to_formation_energy_eV": 1.7}, "capture_of_a_carrier": {"charge_before": 0, "captures": "hole", "zero_phonon_line_eV": 2.26, "relaxation_energy_eV": 0.99, "mean_phonon_energy_meV": 58, "huang_rhys_factor": 17.1, "classical_barrier_to_nonradiative_capture_eV": 0.4, "emission_peak_if_radiative_eV": 1.26, "emission_width_at_300_K_eV": 0.63}}, "structure": {"cell": {"a": 6.657, "b": 6.662, "c": 15.678}, "sites": [["Ti", "2a", 0, 0, 0], ["Ti", "4l", 0, 0.5, 0.2995], ["Sn", "2c", 0.5, 0, 0.5], ["Sn", "4k", 0, 0, 0.1993], ["Sn", "4k", 0, 0, 0.3975], ["Sn", "4l", 0, 0.5, 0.0995], ["O", "4h", 0.1942, 0, 0.5], ["O", "4i", 0, 0.2972, 0], ["O", "8n", 0, 0.3088, 0.2032], ["O", "8n", 0, 0.3092, 0.3955], ["O", "8o", 0.1912, 0, 0.0959], ["O", "8o", 0.2029, 0, 0.2987]], "relaxed_in": "r²SCAN", "starting_structure": "a calculated one from the Materials Project"}, "ground_state": {"method": "r²SCAN", "program": "our DFT code", "energy_above_hull_meV_per_atom": 30, "magnetic_order": "none"}, "notes_on_the_results": {"notes": ["Charges from +2 to 0 were calculated, in a supercell of 120 atoms whose images lie 9.4 Å apart. There, at one mean-value k-point, away from Γ, VASP relaxed eight defect structures with PBEsol, and then, with r²SCAN, the best at each charge that the defect held. A relaxation stops, often at its first step in the second functional, once it is predicted to gain under 4 meV more in the first or 8 meV in the second, and that gain is counted. One that runs out of steps may have up to 50 meV left. The size correction (after Kumagai and Oba) uses a static permittivity of 20 to 23 by axis. Of three sites it is on the one that is lowest at a charge of +2, by 0.02 and 0.58 eV in PBEsol. Its other charges were started only there, and on another site its levels may differ. Of the six sites that O has, only three were calculated.", "Aligned by the mean electrostatic potential, HSE06's valence-band top lies 0.82 eV below r²SCAN's, and its conduction-band bottom 0.52 eV above r²SCAN's, whose gap is 2.37 eV with the supercell's settings. These values leave out spin–orbit coupling, which hardly changes the ground state's gap. Unless it is said below, a deep level stays put while those edges move, so its depth changes by that edge's shift.", "The level (+2/0) takes more than one electron at once, but there the charge +1 lies 0.08 eV higher, so near that a negative U isn't shown.", "At a charge of +2, its nearest Ti (at first 1.98 Å away) moves about 0.3 Å outwards, and its 2 nearest Sn (at first 2.06 Å away) move about 0.2 Å outwards. At a charge of 0, its nearest Ti (at first 1.98 Å away) moves about 0.25 Å outwards, and its 2 nearest Sn (at first 2.06 Å away) move about 0.15 Å inwards.", "These energies put the crystal 30 meV per atom above its competing phases of other formulas, which is within the functional's error, so it is taken as level with them, which narrows the chemical potentials' range or fixes them.", "At a charge of 0 the defect can capture a hole from the valence-band top, which frees 2.26 eV. The atoms then move, by 3.0 amu^½ Å in mass-weighted distance, and give 0.99 eV to phonons, so the emission peaks at 1.26 eV. Of that relaxation, 0.25 eV is the correction for the cell's size, mostly for the ions' polarisation beyond it. The motion and its forces are only those within the cell. By the forces that set off that motion, the phonons' mean energy is 58 meV, and so the Huang–Rhys factor is 17. That makes the band 0.57 eV wide at half its height in the cold, and 0.63 eV at 300 K. The two states' parabolas cross 0.40 eV up, which is the classical barrier to capture without light. Any error in HSE06's gap passes into these energies. This capture is at the level (+1/0), 2.26 eV above the valence-band top and 1.44 eV below the conduction-band bottom. That isn't among the levels above, since the state at a charge of +1 misses being stable by 0.08 eV where it comes nearest. In that state, with one unpaired electron and 50% of the atoms' spin on two Sn and one O, its nearest Ti (at first 1.98 Å away) moves about 0.25 Å outwards, and its 2 nearest Sn (at first 2.06 Å away) move by under 0.05 Å on average. Stiff modes rule the phonons' mean energy, so the Huang–Rhys factor is a lower bound. The hole is taken from its band's edge, though by this method it first traps itself in this crystal, by 0.29 eV, which would lower the zero-phonon line by as much. In our tests in GaN, this method's emission peaks were 0.15 to 0.9 eV too low.", "No run was made at a negative charge, since the search stops where PBEsol shows no level of the defect's own for more electrons, so such a state isn't ruled out.", "O₂ is taken as no richer than at 1000 K and 1 bar, and all else is at 0 K. With the Fermi level less than 1.58 eV above the valence-band top its energy is below zero, so it would form until it had pushed the Fermi level back."]}, "run_times": {"this_property": ["Our DFT code, r²SCAN single point (30 atoms, 32 k-points): 15 s on 4 vCPUs (Intel Xeon 6975P-C).", "Our DFT code, HSE06 single point with band energies (30 atoms, 36 k-points, bands at 2 k-points): 78 s on 16 vCPUs (AMD EPYC 9R45).", "Our DFT code, r²SCAN single point with band energies (30 atoms, 50 k-points, bands at 4 k-points): 11 s on 4 vCPUs (AMD EPYC 9R45).", "Our DFT code, r²SCAN DFPT Γ-point phonons, permittivity and Born charges with their ground state (30 atoms, 50 k-points, further k-points of its own for the field's response): 5.3 min on 4 vCPUs (AMD EPYC 9R45).", "pydefect, finite-size charge corrections, 10 runs: 2 to 4 s each on 4 vCPUs, summing to 31 s.", "Its runs, timed or not, include those on the perfect crystal, and any on an element, but not those behind its hull of competing phases."]}}